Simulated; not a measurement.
{"material": "amorphous SiO₂/largely crystalline HfO₂ with an oxide layer of 75% Ca and 25% W", "family": "dipole layers between amorphous silica and largely crystalline hafnia", "design": {"dopant": "W", "codopant": "Ca", "share": 75}, "added_cations_1e14_per_cm2": {"Ca": 5.44, "W": 1.81}, "method": "Learned potentials made this structure. NEP89 quenched the two films, and PET-MAD relaxed them, and then, with every mass set to 25 u, melted the middle of the stack at 5000 K, held it at 3200 K for 4.5 ps, cooled it to 1400 K in 9 ps and then to 100 K, and relaxed it. r²SCAN at 500 eV (PAW, Γ point, dipole correction) then relaxed it for up to 12 steps, towards 0.12 eV/Å. Atoms tagged 0 stayed where the potentials put them, and those tagged 2 moved as one body. The undoped stacks' and crystalline oxides' values were calculated beforehand in the DFT code, with the same PAW files. A threshold shift is the vacuum step of a blank, which is the same stack with a layer of HfO₂, less this stack's.", "check_against_measurements": "This method missed its check: for six elements, differences between mean shifts were 0.32 V off, where 0.25 was allowed and predicting no change gives 0.44. That supports a large change's direction, and not its size. The other quantities are unchecked. No measured shift was compared for Ca. No measured shift was compared for W.", "limits": "There is no silicon channel, gate metal or fixed charge, and the layer was put at the interface by hand. The potentials have no explicit long-range electrostatics. PET-MAD's energies favour large dipoles more than r²SCAN's do, so it probably exaggerates differences between layers. The slab's free faces can set its gap. The melt's height is fixed by an assumed volume for each oxide, which the added thickness mostly repeats.", "note": "This is one small glass. Its step scatters from glass to glass by 0.6 to 1.2 V, depending on the layer, so only the mean of many is a prediction. A state's shares are as the DFT code divides it among the atoms, and another division would give other shares.", "zero_of_the_shifts": "The blank only adds HfO₂ to HfO₂, which should shift nothing, yet its vacuum step lies 0.26 ± 0.05 V from that of the stack with no layer, for an unknown cause. So the zero of these shifts is unsure by about that much, and those from the blank were mostly more negative than the measured ones.", "threshold_shift_of_all_cells_V": {"mean": -0.67, "standard_error": 0.084, "cells": 128, "mean_from_the_stack_with_no_layer": -0.406}, "r2SCAN": {"vacuum_step_hafnia_less_silica_eV": -1.062, "slab_gap_eV": 3.275, "highest_filled_state_shares": {"Si": 0.04, "O": 0.94, "Hf": 0.0, "Ca": 0.01, "W": 0.0}, "lowest_empty_state_shares": {"Si": 0.01, "O": 0.4, "Hf": 0.02, "Ca": 0.01, "W": 0.56}, "threshold_shift_V": -1.243, "largest_force_left_eV_per_angstrom": 1.465, "dopants": {"Ca": {"effective_coordination_number": 4.74, "oxygen_bond_angstrom": 2.339, "share_of_its_oxygens_on_Si": 0.48, "share_of_its_oxygens_on_Hf": 0.44}, "W": {"effective_coordination_number": 4.22, "oxygen_bond_angstrom": 1.821, "share_of_its_oxygens_on_Si": 0.4, "share_of_its_oxygens_on_Hf": 0.1}}, "Si_O_Si_bridges": 42, "oxygens_on_one_Si": 12, "O_O_bonds": 0}, "structure_from_the_learned_potentials": {"cell_angstrom": [10.5, 10.5, 29.0], "elements": "Si O Si Si Si O O Si O O Si O O O O O Si O Si O O O O Si O Si Si O O O O Si O O O Si Si Si O O O Si Si Si Si O Si O O O O O O Si O O Si O O O O O O O O O Si O O Si O O Hf Hf O O O O Hf O Hf O O O O O O O Hf O O O O Hf Hf O O O Hf Hf O O Hf Hf O O O Hf O O O O O O O Hf Hf O Hf O O O O O O O O Hf O Hf O Hf Hf O O Hf O Hf O Hf O Hf Hf O O O O Ca Ca O O O O O W O Ca O Ca O W Ca O Ca", "tags": "00010100000110000111010101100011010000111011011010101100001101001110101121222121112211121121222212212221221122112221221111221112121121122122111111111111111111111111", "positions_angstrom": [[4.517, 4.554, 6.204], [3.075, 4.313, 6.897], [4.161, 9.939, 6.221], [9.939, 5.097, 11.6], [8.043, 7.101, 6.287], [3.989, 0.306, 10.257], [4.951, 3.144, 5.547], [3.866, 0.668, 8.702], [1.1, 3.578, 8.564], [8.564, 9.489, 8.652], [5.426, 1.963, 6.564], [8.984, 10.402, 11.202], [8.903, 1.679, 13.256], [9.339, 2.092, 8.292], [1.422, 2.11, 6.457], [8.844, 5.83, 5.69], [1.598, 0.598, 7.037], [6.045, 6.526, 12.083], [3.463, 9.469, 11.08], [7.724, 8.229, 11.01], [9.036, 8.365, 6.349], [5.446, 6.126, 9.599], [6.899, 2.22, 7.13], [2.157, 9.324, 15.615], [2.257, 0.732, 8.516], [7.431, 8.879, 14.558], [8.874, 9.088, 10.23], [7.51, 6.721, 7.784], [4.508, 1.939, 7.918], [8.569, 0.456, 6.395], [0.691, 6.19, 11.478], [1.109, 7.387, 10.251], [5.689, 4.797, 7.311], [1.873, 4.178, 14.056], [2.621, 10.382, 6.002], [6.006, 6.187, 8.083], [9.541, 4.578, 6.406], [8.461, 1.982, 6.911], [6.024, 9.54, 14.351], [8.546, 5.885, 11.617], [10.195, 8.182, 10.126], [9.264, 9.726, 7.185], [7.56, 7.05, 12.136], [0.314, 4.303, 14.416], [1.624, 3.633, 7.011], [2.126, 8.619, 10.68], [9.337, 0.182, 12.778], [5.227, 0.574, 5.749], [7.767, 7.421, 13.727], [0.638, 4.596, 6.146], [1.623, 6.514, 9.054], [5.017, 7.252, 7.362], [0.43, 10.411, 12.851], [4.895, 6.865, 11.013], [9.304, 4.631, 8.039], [4.519, 5.859, 5.213], [5.155, 7.275, 5.736], [0.322, 10.137, 7.23], [10.074, 3.038, 15.212], [7.714, 8.486, 16.132], [6.736, 7.377, 5.352], [0.078, 5.679, 15.156], [4.384, 8.617, 5.314], [4.37, 9.854, 7.86], [10.021, 4.29, 12.983], [9.915, 3.904, 10.458], [1.904, 0.442, 13.219], [8.979, 3.137, 5.889], [3.485, 6.248, 11.362], [10.008, 3.449, 8.924], [3.093, 10.068, 12.54], [2.081, 0.314, 14.846], [3.862, 2.783, 22.267], [2.188, 6.321, 19.65], [9.105, 1.372, 21.782], [3.864, 1.411, 23.741], [2.115, 3.901, 21.965], [5.726, 10.175, 17.958], [0.363, 2.786, 22.262], [7.452, 2.475, 20.074], [5.656, 1.06, 19.58], [7.38, 5.164, 19.793], [5.61, 1.372, 21.781], [3.86, 6.671, 23.712], [3.939, 5.269, 19.792], [4.564, 2.171, 13.798], [7.368, 10.436, 19.816], [2.117, 9.158, 21.953], [5.66, 6.313, 19.612], [7.254, 1.509, 15.45], [7.362, 4.231, 23.786], [1.624, 2.138, 17.967], [3.859, 4.229, 23.787], [0.365, 8.041, 22.233], [5.61, 5.379, 23.351], [9.111, 3.898, 21.97], [3.812, 2.498, 19.992], [3.868, 9.467, 23.771], [9.115, 0.116, 23.359], [0.255, 8.855, 18.416], [5.61, 3.899, 21.975], [0.364, 4.231, 23.78], [7.365, 8.038, 22.237], [3.982, 3.735, 18.202], [0.362, 6.671, 23.705], [5.608, 6.626, 21.759], [0.858, 9.51, 16.608], [9.124, 6.31, 19.692], [5.62, 9.156, 21.956], [2.114, 6.631, 21.755], [3.709, 10.494, 19.484], [9.211, 2.388, 18.09], [7.36, 1.413, 23.742], [0.366, 9.468, 23.771], [0.364, 1.412, 23.732], [9.077, 1.069, 19.64], [3.866, 8.038, 22.235], [7.36, 6.671, 23.714], [7.431, 3.726, 18.285], [3.954, 7.763, 20.111], [4.143, 4.868, 13.658], [0.348, 2.524, 20.175], [9.106, 6.627, 21.756], [7.369, 9.468, 23.776], [0.395, 5.227, 19.991], [5.788, 2.403, 18.159], [9.12, 10.179, 18.039], [2.114, 5.379, 23.344], [5.662, 7.634, 18.074], [7.36, 2.785, 22.268], [0.52, 10.461, 19.645], [7.398, 8.969, 18.215], [9.112, 5.379, 23.346], [0.3, 7.726, 20.136], [7.413, 7.749, 20.009], [5.617, 0.117, 23.36], [2.118, 1.374, 21.78], [0.372, 3.788, 18.549], [9.115, 9.156, 21.954], [2.118, 0.117, 23.357], [3.506, 9.527, 16.507], [2.104, 1.244, 19.688], [4.054, 8.867, 18.318], [2.144, 7.86, 18.285], [7.028, 3.688, 13.653], [3.953, 3.244, 16.378], [8.688, 9.743, 13.92], [0.097, 1.131, 16.447], [8.784, 6.342, 16.093], [7.698, 4.035, 16.13], [2.1, 4.8, 18.16], [5.678, 4.929, 17.907], [3.612, 3.432, 11.34], [2.15, 8.104, 14.656], [3.411, 3.294, 13.085], [1.963, 1.992, 12.87], [5.008, 0.616, 15.501], [9.185, 7.574, 18.085], [2.96, 4.892, 9.698], [4.742, 8.484, 10.951], [8.126, 2.778, 14.633], [2.38, 6.41, 13.408], [9.228, 4.949, 18.079], [5.469, 4.387, 15.346]]}, "structure_after_r2SCAN": {"cell_angstrom": [10.5, 10.5, 29.0], "elements": "Si O Si Si Si O O Si O O Si O O O O O Si O Si O O O O Si O Si Si O O O O Si O O O Si Si Si O O O Si Si Si Si O Si O O O O O O Si O O Si O O O O O O O O O Si O O Si O O Hf Hf O O O O Hf O Hf O O O O O O O Hf O O O O Hf Hf O O O Hf Hf O O Hf Hf O O O Hf O O O O O O O Hf Hf O Hf O O O O O O O O Hf O Hf O Hf Hf O O Hf O Hf O Hf O Hf Hf O O O O Ca Ca O O O O O W O Ca O Ca O W Ca O Ca", "tags": "00010100000110000111010101100011010000111011011010101100001101001110101121222121112211121121222212212221221122112221221111221112121121122122111111111111111111111111", "positions_angstrom": [[4.517, 4.554, 6.204], [3.075, 4.313, 6.897], [4.161, 9.939, 6.221], [10.084, 5.066, 11.518], [8.043, 7.101, 6.287], [4.055, 0.257, 10.225], [4.951, 3.144, 5.547], [3.866, 0.668, 8.702], [1.1, 3.578, 8.564], [8.564, 9.489, 8.652], [5.426, 1.963, 6.564], [9.722, 10.243, 11.033], [9.673, 1.616, 12.931], [9.339, 2.092, 8.292], [1.422, 2.11, 6.457], [8.844, 5.83, 5.69], [1.598, 0.598, 7.037], [6.265, 6.729, 12.061], [3.673, 9.273, 10.831], [8.104, 8.277, 11.023], [9.036, 8.365, 6.349], [5.618, 5.96, 9.611], [6.899, 2.22, 7.13], [3.376, 9.291, 15.515], [2.257, 0.732, 8.516], [8.189, 8.796, 14.491], [9.202, 9.029, 10.097], [7.51, 6.721, 7.784], [4.508, 1.939, 7.918], [8.569, 0.456, 6.395], [0.795, 6.116, 11.189], [1.301, 7.28, 10.008], [5.689, 4.797, 7.311], [2.455, 3.986, 13.152], [2.621, 10.382, 6.002], [6.006, 6.187, 8.083], [9.541, 4.578, 6.406], [8.461, 1.982, 6.911], [6.815, 9.54, 14.593], [8.657, 5.79, 11.521], [10.387, 8.028, 9.709], [9.264, 9.726, 7.185], [7.839, 7.071, 12.074], [1.138, 4.191, 14.032], [1.624, 3.633, 7.011], [2.266, 8.535, 10.485], [10.052, 0.076, 12.598], [5.227, 0.574, 5.749], [8.22, 7.314, 13.646], [0.638, 4.596, 6.146], [1.983, 6.42, 8.892], [5.017, 7.252, 7.362], [1.109, 10.338, 12.927], [5.107, 6.803, 10.934], [9.304, 4.631, 8.039], [4.519, 5.859, 5.213], [5.155, 7.275, 5.736], [0.322, 10.137, 7.23], [11.08, 2.89, 14.856], [8.838, 8.344, 15.92], [6.736, 7.377, 5.352], [1.393, 5.535, 14.93], [4.384, 8.617, 5.314], [4.37, 9.854, 7.86], [10.304, 4.441, 13.03], [9.955, 3.792, 10.492], [2.667, 0.233, 13.066], [8.979, 3.137, 5.889], [3.731, 6.196, 11.424], [10.008, 3.449, 8.924], [3.58, 9.597, 12.403], [3.089, 0.193, 14.638], [5.145, 2.583, 21.951], [3.437, 6.157, 19.325], [10.388, 1.172, 21.466], [5.147, 1.211, 23.426], [3.397, 3.701, 21.649], [6.968, 10.028, 17.736], [1.646, 2.586, 21.947], [8.726, 2.318, 19.751], [6.918, 0.904, 19.308], [8.638, 4.992, 19.457], [6.893, 1.172, 21.465], [5.142, 6.47, 23.396], [5.186, 5.093, 19.492], [5.378, 1.904, 13.328], [8.637, 10.282, 19.564], [3.4, 8.957, 21.637], [6.901, 6.156, 19.298], [8.389, 1.459, 15.314], [8.645, 4.031, 23.47], [2.876, 1.976, 17.645], [5.142, 4.028, 23.472], [1.648, 7.841, 21.918], [6.893, 5.179, 23.035], [10.394, 3.698, 21.655], [5.071, 2.334, 19.675], [5.151, 9.267, 23.456], [10.398, -0.084, 23.043], [1.496, 8.695, 18.128], [6.893, 3.699, 21.659], [1.647, 4.031, 23.464], [8.648, 7.837, 21.922], [5.239, 3.582, 17.915], [1.644, 6.471, 23.389], [6.891, 6.426, 21.443], [1.929, 9.299, 16.289], [10.394, 6.119, 19.376], [6.902, 8.955, 21.64], [3.397, 6.43, 21.439], [5.001, 10.313, 19.326], [10.449, 2.238, 17.765], [8.642, 1.213, 23.427], [1.649, 9.268, 23.456], [1.647, 1.212, 23.416], [10.341, 0.919, 19.336], [5.149, 7.838, 21.919], [8.642, 6.471, 23.398], [8.668, 3.587, 17.957], [5.21, 7.581, 19.798], [4.83, 4.586, 13.566], [1.625, 2.349, 19.85], [10.389, 6.427, 21.44], [8.652, 9.268, 23.461], [1.661, 5.032, 19.656], [7.036, 2.257, 17.868], [10.346, 10.028, 17.764], [3.397, 5.179, 23.028], [6.879, 7.497, 17.776], [8.642, 2.584, 21.952], [1.793, 10.288, 19.336], [8.625, 8.822, 17.981], [10.395, 5.178, 23.03], [1.58, 7.518, 19.819], [8.666, 7.562, 19.714], [6.9, -0.084, 23.044], [3.401, 1.174, 21.464], [1.641, 3.61, 18.213], [10.397, 8.956, 21.638], [3.4, -0.083, 23.041], [4.51, 9.824, 16.546], [3.371, 1.064, 19.361], [5.287, 8.768, 18.06], [3.398, 7.719, 17.978], [7.718, 3.473, 13.492], [5.287, 3.099, 16.065], [9.317, 9.609, 13.634], [1.076, 0.924, 16.093], [10.015, 6.252, 15.825], [8.81, 4.081, 15.776], [3.364, 4.658, 17.818], [6.907, 4.804, 17.612], [4.465, 3.343, 11.016], [3.725, 7.968, 14.775], [4.22, 3.071, 12.731], [2.824, 1.703, 12.534], [5.979, 0.901, 15.395], [10.422, 7.42, 17.796], [3.083, 4.763, 9.8], [4.948, 8.349, 10.468], [9.036, 2.745, 14.346], [3.182, 6.219, 13.62], [10.487, 4.787, 17.736], [6.49, 4.633, 15.05]]}, "run_times": ["melt and quench of 2 cells with the learned potential PET-MAD, 64 runs (164 atoms): 2,000 to 4,723 s each on 4 vCPUs (AMD EPYC, Intel Xeon).", "r²SCAN relaxation, 128 runs (164 atoms): 108 to 701 s each on 16 vCPUs (AMD EPYC, Intel Xeon).", "HSE06 single point, 4 runs (164 atoms): 412 to 460 s each on 16 vCPUs (AMD EPYC)."]}